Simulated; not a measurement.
{"formula": "CaNi2Sn", "space_group": "R-3m", "property": "Bader charges", "method": {"name": "r²SCAN, with Bader's analysis of the density", "program": "our DFT code", "known_error": "In our tests on over 100 crystals, our DFT code's and VASP's mean charges of an element differed by 0.01 e in the median, and by about 0.3 e at most, in perchlorates, where our DFT code's match a calculation with all the electrons."}, "notes": ["A Bader charge is not an oxidation state: in a salt it's usually smaller, and in an alloy it also counts how the atoms share the space.", "Our own script averages the atoms' charges, and gives any maximum of the density on a bond between two like atoms of a non-metal or metalloid to those atoms.", "Electrons between the atoms, as in an electride, count as an atom's unless the density has a maximum there.", "The values leave out spin–orbit coupling."], "structure": {"cell": {"a": 4.322, "c": 14.687}, "sites": [["Ca", "3a", 0, 0, 0], ["Ni", "6c", 0, 0, 0.1888], ["Sn", "3b", 0, 0, 0.5]], "relaxed_in": "r²SCAN", "starting_structure": "a calculated one from the Alexandria database"}, "values": {"mean_charges_e": {"Ca": 1.4, "Ni": -0.58, "Sn": -0.24}, "mean_basin_volumes_Å3": {"Ca": 15.1, "Ni": 18.7, "Sn": 26.8}}, "ground_state": {"method": "r²SCAN", "program": "our DFT code", "energy_above_hull_meV_per_atom": 49, "magnetic_order": "none"}, "notes_on_the_results": {"notes": ["The remaining notes are on the crystal's structure and ground state.", "Another structure of this formula, one from Alexandria in space group Pmma, lies 5 meV per atom below the crystal."]}, "run_times": {"this_property": ["Our DFT code, r²SCAN single point with Bader charges (4 atoms, 2,700 k-points): 25 s on 4 vCPUs (AMD EPYC)."]}}